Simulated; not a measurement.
{"formula": "MgCd2Te3", "space_group": "Cc", "property": "point defect", "of": {"defect": "In on Cd's site", "site": ["Cd", "4a", 0.0007, 0.2493, 0.5018]}, "method": {"name": "r²SCAN+rVV10 supercell at one k-point, searched from several starting structures in PBEsol, corrected for its size, and set against HSE06's band edges", "program": "VASP 6.6.1, with our DFT code for the band edges and the permittivity, and pydefect 0.10.1 for the correction", "known_error": "Twenty donors' levels were 0.15 eV from measured ones on average, but the seven deeper than 0.1 eV were 0.4 off and the worst 1.4; formation energies were 0.5 eV off for Schottky and Frenkel pairs, nearly all in halides, and a like calculation of neutral oxygen vacancies was 0.8 eV off."}, "notes": ["Charges from +1 to −1 were calculated, in a supercell of 48 atoms whose images lie 12.1 Å apart. There, at one mean-value k-point, away from Γ, VASP relaxed 13 defect structures with PBEsol, and then, with r²SCAN+rVV10, the best at each charge that the defect held. A relaxation stops, often at its first step in the second functional, once it is predicted to gain under 4 meV more in the first or 8 meV in the second, and that gain is counted. One that runs out of steps may have up to 50 meV left. The size correction (after Kumagai and Oba) uses a static permittivity of 9.1 to 9.2 by axis. Of two sites it is on the one that is lowest at a charge of +1, by 0.00 eV in PBEsol. Its other charges were started only there, and on another site its levels may differ.", "The remaining notes are on the crystal's structure and ground state.", "The gap in r²SCAN+rVV10 is typically 20 to 30% too narrow, by our tests.", "With spin–orbit coupling a gap in r²SCAN+rVV10 is usually too narrow, so it needn't be nearer the real one than the gap without."], "caution": "Some of these results are doubtful; see the notes after them.", "values": {"host_band_gap_eV": 2.15, "stable_charges": null, "transition_levels": [{"charges": "+1/0", "above_valence_band_eV": null, "below_conduction_band_eV": null}, {"charges": "0/-1", "above_valence_band_eV": null, "below_conduction_band_eV": null}], "formation_energy_with_fermi_level_at_valence_band_top_eV": {"+1": -0.96, "0": null, "-1": 2.94}, "formation_energy_with_fermi_level_in_mid_gap_eV": null, "growth_for_these_energies": {"favours_the_defect": "most", "chemical_potentials_from_elements_at_0_K_eV": {"In": -0.01, "Cd": -0.16}, "in_equilibrium_with": ["solid CdTe from the Materials Project", "solid InTe (structure by analogy)"]}, "unpaired_electrons": {"+1": 0, "0": 1, "-1": 0}}, "structure": {"cell": {"a": 7.946, "b": 13.766, "c": 7.953, "beta": 109.47}, "sites": [["Mg", "4a", 0, 0.0829, 0], ["Cd", "4a", 0.0007, 0.2493, 0.5018], ["Cd", "4a", 0.0013, 0.4166, 0.0012], ["Te", "4a", 0.3715, 0.0836, 0.1244], ["Te", "4a", 0.3776, 0.2522, 0.6251], ["Te", "4a", 0.3784, 0.4189, 0.1291]], "relaxed_in": "r²SCAN+rVV10", "starting_structure": "a calculated one from the Alexandria database"}, "ground_state": {"method": "r²SCAN+rVV10", "program": "our DFT code", "energy_above_hull_meV_per_atom": 2, "magnetic_order": "none"}, "notes_on_the_results": {"notes": ["Aligned by the mean electrostatic potential, HSE06's valence-band top lies 0.24 eV below r²SCAN+rVV10's, and its conduction-band bottom 0.13 eV above r²SCAN+rVV10's, whose gap is 1.78 eV with the supercell's settings. These values leave out spin–orbit coupling, which narrows the ground state's gap by 0.26 eV. Unless it is said below, a deep level stays put while those edges move, so its depth changes by that edge's shift.", "The charges' crossing (+1/−1) lies 1.95 eV above the valence-band top.", "At a charge of +1, it has 4 Te at 2.80 Å, where Cd had 4 Te at 2.82 Å. At a charge of −1, it has 3 Te at 3.04 Å, 1 Mg at 3.21 Å and 2 Cd at 3.29 Å, where Cd had 4 Te at 2.82 Å (of which 1 Te is now 4.38 Å away), and lies 2.0 Å off the site. At a charge of 0 the defect has the localised electron. 36% of its orbital is on one In, with 50% in all on four Te nearby. The In's 4 bonds to Te, of 2.80 Å, lengthen by 0.15 Å.", "These energies put the crystal 2 meV per atom above its competing phases of other formulas, which is within the functional's error, so it is taken as level with them, which narrows the chemical potentials' range or fixes them.", "The following capture's numbers are only for information, and aren't settled, since the energy of one of its two charges isn't. At a charge of 0 the defect can capture a hole from the valence-band top, which frees 1.78 eV. The atoms then move, by 4.4 amu^½ Å in mass-weighted distance, and give 0.37 eV to phonons, so the emission peaks at 1.41 eV. Of that relaxation, 0.06 eV is the correction for the cell's size, mostly for the ions' polarisation beyond it. The motion and its forces are only those within the cell. By the forces that set off that motion, the phonons' mean energy is 17 meV, and so the Huang–Rhys factor is 22. That makes the band 0.19 eV wide at half its height in the cold, and 0.33 eV at 300 K. The two states' parabolas cross 1.3 eV up, which is the classical barrier to capture without light. Any error in HSE06's gap passes into these energies.", "At a charge of 0 the electron is loosely trapped. In our tests such ones came out up to 1.1 eV deeper than in HSE06, so that charge's energy and levels aren't settled. That charge may be the lowest in mid-gap, so the energy there isn't settled.", "These numbers aren't settled, and are only for information. The charges that came out stable are +1, 0 and −1. With the Fermi level at the valence-band top, the formation energy came out at 0.82 eV at a charge of 0. A localised carrier's energy is from an orbital of the distorted cell without it, and moves with its band edge from r²SCAN to HSE06. Counted from the valence-band top, the runs put the level (+1/0) at 1.78 eV and the level (0/−1) at 2.12 eV. In mid-gap the formation energy came out at 0.11 eV.", "With the Fermi level less than 0.96 eV above the valence-band top its energy is below zero, so it would form until it had pushed the Fermi level back.", "At a charge of −1 it has moved so far that it is really an interstitial beside a vacancy. Only the nearest neighbours are listed, so longer bonds may be left out."]}, "run_times": {"this_property": ["Our DFT code, r²SCAN single point, 2 runs (12 atoms): 16 s (3×3×3 k-mesh) and 43 s (96 k-points) on 4 vCPUs (Intel Xeon 6975P-C).", "Our DFT code, r²SCAN single point with band energies, 3 runs (12 atoms): from 18 s (3×3×3 k-mesh, bands at 5 k-points) to 40 s (3×3×3 k-mesh, bands at 80 k-points) on 4 vCPUs, summing to 88 s.", "Our DFT code, HSE06 single point (12 atoms, 3×3×3 k-mesh): 2.4 min on 16 vCPUs (AMD EPYC).", "Our DFT code, r²SCAN DFPT Γ-point phonons, permittivity and Born charges with their ground state (12 atoms, 36 k-points, 180-point k-mesh for the density and further k-points of its own for the field's response): 11 s on one H100 GPU.", "pydefect, finite-size charge corrections, 17 runs: 2 to 4 s each on 4 vCPUs (AMD EPYC), summing to 50 s.", "Its runs, timed or not, include those on the perfect crystal, and any on an element, but not those behind its hull of competing phases."]}}